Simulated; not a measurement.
{"formula": "Ba2Ca2Cu3HgO8", "space_group": "P4/mmm", "property": "phonon spectrum", "method": {"name": "harmonic phonons by finite displacements in r²SCAN", "program": "The DFT code for the forces and phonopy 4.13 for the interpolation, with our own scripts for the force constants and sums", "known_error": "In our tests of r²SCAN on magnetic insulators, mostly with a U, the highest optical frequency at Γ, without any longitudinal shift, was typically 1% from the measured one and at worst 35% (17 crystals), and the entropy, which lacks the spins' part, up to 22% too low (4)."}, "notes": ["The force constants are from frozen waves at 8 distinct wavevectors, on a superlattice that is at least 10 Å across. The softest waves were calculated again with more k-points.", "The sums over the modes are given whether or not the crystal survives to each temperature, and leave out anharmonicity, thermal expansion and the spins' part.", "An instability between the calculated wavevectors could be missed, as could a weak one to a uniform strain.", "The Debye temperature is that of a Debye spectrum with the same mean frequency, and can lie far from the usual one, which rests on the sound waves.", "The dispersion's lines are in the reciprocal axes of the conventional cell, and run from Γ up to the wave that doubles the primitive cell. A point with * is interpolated, which is least sure for the lowest branches, and can make a real mode imaginary. Without the LO–TO splitting, its longitudinal modes may be too low at ζ = 0, and any interpolated point is less sure.", "The values leave out spin–orbit coupling.", "The remaining notes are on the crystal's structure and ground state.", "r²SCAN binds monovalent Cu in oxides too weakly against divalent Cu and the metal, by about 0.1 eV for each Cu atom in our test against measurement. So it makes Cu₂O unstable against CuO and Cu, though the real one is stable.", "r²SCAN can choose the wrong magnetic order, or give one to a crystal that really has none."], "caution": "Some of these results are doubtful; see the notes after them.", "structure": {"cell": {"a": 3.855, "c": 15.995}, "sites": [["Ba", "2g", 0, 0, 0.3158], ["Ca", "2g", 0, 0, 0.0988], ["Cu", "1c", 0.5, 0.5, 0], ["Cu", "2h", 0.5, 0.5, 0.1925], ["Hg", "1d", 0.5, 0.5, 0.5], ["O", "2f", 0, 0.5, 0], ["O", "2h", 0.5, 0.5, 0.3765], ["O", "4i", 0, 0.5, 0.1959]], "relaxed_in": "r²SCAN", "starting_structure": "a calculated one from the Materials Project"}, "values": {"has_imaginary_modes": null, "highest_frequency_cm-1": 641, "optical_frequencies_at_gamma_cm-1": [37, 37, 50, 50, 80, 80, 80, 89, 110, 110, 116, 132, 132, 147, 152, 152, 154, 169, 199, 199, 217, 219, 219, 227, 227, 241, 291, 292, 312, 334, 334, 340, 340, 344, 344, 398, 411, 575, 575, 577, 577, 581, 581, 588, 638], "frequencies_at_zone_boundary_cm-1": {"Z": [13, 13, 26, 26, 44, 51, 62, 62, 73, 73, 99, 113, 113, 116, 130, 130, 152, 152, 152, 155, 169, 199, 199, 217, 219, 219, 227, 227, 241, 291, 292, 334, 334, 340, 340, 344, 344, 374, 386, 405, 575, 575, 577, 577, 581, 581, 588, 641], "X": [50, 55, 60, 77, 77, 87, 101, 105, 113, 124, 150, 152, 154, 162, 176, 182, 189, 191, 192, 195, 223, 223, 229, 239, 242, 243, 244, 275, 279, 285, 292, 304, 309, 317, 323, 328, 330, 379, 396, 415, 507, 520, 526, 553, 557, 562, 576, 598], "R": [50, 52, 60, 77, 77, 89, 100, 107, 111, 124, 152, 157, 158, 160, 176, 182, 189, 190, 192, 202, 203, 223, 227, 229, 242, 244, 274, 275, 280, 285, 288, 294, 309, 317, 323, 328, 334, 378, 396, 415, 507, 521, 525, 553, 557, 562, 577, 598], "M": [52, 52, 61, 100, 105, 120, 120, 121, 121, 125, 153, 164, 166, 174, 176, 181, 181, 192, 192, 192, 193, 193, 198, 198, 234, 234, 252, 254, 254, 277, 277, 300, 300, 314, 314, 335, 335, 422, 424, 427, 429, 449, 473, 567, 574, 575, 587, 605], "A": [52, 52, 61, 101, 104, 120, 120, 121, 121, 125, 153, 164, 166, 174, 176, 183, 183, 189, 189, 192, 194, 194, 197, 197, 236, 236, 252, 252, 252, 278, 278, 300, 300, 314, 314, 335, 335, 422, 424, 427, 429, 449, 473, 568, 570, 579, 586, 605]}, "dispersion_cm-1": {"(ζ, 0, 0)": {"ζ = 0": [0, 0, 0, 37, 37, 51, 51, 80, 80, 80, 89, 110, 110, 116, 132, 132, 147, 152, 152, 154, 169, 199, 199, 217, 219, 219, 227, 227, 241, 291, 292, 312, 334, 334, 340, 340, 344, 344, 398, 411, 575, 575, 577, 577, 581, 581, 588, 638], "ζ = 1/4*": [41, 42, 49, 63, 73, 76, 86, 103, 110, 110, 127, 140, 142, 148, 156, 158, 164, 169, 178, 195, 196, 198, 207, 211, 231, 234, 235, 246, 261, 279, 283, 291, 330, 334, 336, 338, 359, 372, 383, 392, 543, 548, 553, 561, 564, 569, 582, 616], "ζ = 1/2": [50, 55, 60, 77, 77, 87, 101, 105, 113, 124, 150, 152, 154, 162, 176, 182, 189, 191, 192, 195, 223, 223, 229, 239, 242, 243, 244, 275, 279, 285, 292, 304, 309, 317, 323, 328, 330, 379, 396, 415, 507, 520, 526, 553, 557, 562, 576, 598]}, "(ζ, ζ, 0)": {"ζ = 0": [0, 0, 0, 37, 37, 51, 51, 80, 80, 80, 89, 110, 110, 116, 132, 132, 147, 152, 152, 154, 169, 199, 199, 217, 219, 219, 227, 227, 241, 291, 292, 312, 334, 334, 340, 340, 344, 344, 398, 411, 575, 575, 577, 577, 581, 581, 588, 638], "ζ = 1/4": [48, 52, 56, 79, 91, 93, 96, 105, 114, 122, 132, 144, 150, 155, 171, 176, 183, 189, 196, 204, 213, 217, 226, 232, 239, 240, 240, 253, 254, 263, 279, 285, 290, 291, 295, 316, 342, 401, 418, 439, 462, 467, 470, 576, 592, 597, 611, 613], "ζ = 1/2": [52, 52, 61, 100, 105, 120, 120, 121, 121, 125, 153, 164, 166, 174, 176, 181, 181, 192, 192, 192, 193, 193, 198, 198, 234, 234, 252, 254, 254, 277, 277, 300, 300, 314, 314, 335, 335, 422, 424, 427, 429, 449, 473, 567, 574, 575, 587, 605]}, "(0, 0, ζ)": {"ζ = 0": [0, 0, 0, 37, 37, 51, 51, 80, 80, 80, 89, 110, 110, 116, 132, 132, 147, 152, 152, 154, 169, 199, 199, 217, 219, 219, 227, 227, 241, 291, 292, 312, 334, 334, 340, 340, 344, 344, 398, 411, 575, 575, 577, 577, 581, 581, 588, 638], "ζ = 1/4*": [8, 8, 25, 31, 31, 56, 56, 67, 77, 77, 96, 111, 111, 116, 131, 131, 150, 152, 152, 154, 169, 199, 199, 217, 219, 219, 227, 227, 241, 291, 292, 334, 334, 337, 340, 340, 344, 344, 398, 408, 575, 575, 577, 577, 581, 581, 588, 639], "ζ = 1/2": [13, 13, 26, 26, 44, 51, 62, 62, 73, 73, 99, 113, 113, 116, 130, 130, 152, 152, 152, 155, 169, 199, 199, 217, 219, 219, 227, 227, 241, 291, 292, 334, 334, 340, 340, 344, 344, 374, 386, 405, 575, 575, 577, 577, 581, 581, 588, 641]}}, "density_of_states": {"bin_width_cm-1": 40, "percent_of_modes": [1, 9, 10, 9, 13, 12, 9, 9, 5, 3, 4, 3, 2, 1, 8, 3, 0]}, "mean_frequency_cm-1": 264, "mean_frequency_by_element_cm-1": {"Ba": 108, "Ca": 213, "Cu": 223, "Hg": 84, "O": 354}, "debye_temperature_of_the_mean_frequency_K": 507, "widest_gap_cm-1": 0, "zero_point_energy_meV_per_atom": 49.1, "vibrational_free_energy_meV_per_atom": {"50 K": 49, "100 K": 46, "200 K": 33, "298 K": 10, "600 K": -99, "1000 K": -300}, "vibrational_entropy_J_per_K_mol_atoms": {"50 K": 2.5, "100 K": 7.8, "200 K": 18.1, "298 K": 26.0, "600 K": 41.9, "1000 K": 54.3}, "isochoric_heat_capacity_J_per_K_mol_atoms": {"50 K": 4.7, "100 K": 11.1, "200 K": 18.3, "298 K": 21.2, "600 K": 23.9, "1000 K": 24.5}, "isochoric_specific_heat_at_298_K_J_per_g_K": 0.389, "mean_on_site_force_constant_N_per_m": {"Ba": 107, "Ca": 115, "Cu": 231, "Hg": 243, "O": 140}, "rms_displacement_along_one_axis_at_298_K_Å": null, "rms_displacement_along_one_axis_at_0_K_Å": null, "rms_displacement_by_axis_at_298_K_Å": null}, "ground_state": {"method": "r²SCAN", "program": "dft", "energy_above_hull_meV_per_atom": 2, "magnetic_order": "antiferromagnetic"}, "notes_on_the_results": {"notes": ["With so small a gap the electrons are smeared by 0.15 eV, as a metal's are, which can put some of them across it.", "The band gap in r²SCAN is too small for Born charges, so the LO–TO splitting is left out near Γ, and the top of each band of modes may be too low. So may the highest frequency, and any gap between the bands may be too wide or not be real.", "The zone's boundary is listed only where a wave doubles the cell. The softest mode there has 38% of its kinetic energy on Ba, 30% on Cu, 19% on O and 13% on Ca, and moves the atoms mostly perpendicular to c.", "The spectrum has no gap wider than 6 cm⁻¹.", "A mode at Γ or on the zone's boundary is too soft, beside the calculation's noise, to be sure of its frequency or that it's real, so the displacements are unsettled and may be far off, and the sums at 50 to 200 K are less sure than the rest.", "The forces are those of its calculated antiferromagnetic order at 0 K.", "The remaining notes are on the crystal's structure and ground state.", "Without a U, the gap in r²SCAN of a compound with moments on an open d shell can be several times too narrow."]}, "run_times": {"this_property": ["r²SCAN single point, 23 runs (32 atoms, spin-polarised): from 51 s to 7.1 min (both of those: 256 k-points) on 16 vCPUs (Intel Xeon), summing to 77 min.", "r²SCAN single point, 53 runs (64 atoms, spin-polarised): from 2.6 min to 9.2 min (both of those: 128 k-points) on 32 vCPUs (Intel Xeon), summing to 4.2 h.", "phonopy, phonon spectrum and thermal properties from given force constants (16 atoms): 3 s on 4 vCPUs (AMD EPYC).", "phonopy, phonon density of states from given force constants (16 atoms): 3 s on 4 vCPUs (AMD EPYC).", "phonopy, phonon dispersion from given force constants (16 atoms): 2 s on 4 vCPUs (AMD EPYC).", "Together these used 155 vCPU-hours."]}}